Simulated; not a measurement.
{"formula": "TaRuAs", "space_group": "P-6m2", "property": "relaxed structure and formation energy", "method": {"name": "r²SCAN", "program": "dft", "known_error": "On compounds other than oxides and halides in our tests, it missed measured formation enthalpies by 0.06 eV per atom and volumes by 1.6% on average. Its competing phases and elements may have used any of our builds. Put on one zero, their energies agreed within 0.13 meV per atom in nine of ten, but about one magnetic run in fifty ended in another state."}, "notes": ["A learned potential took the relaxation's first steps, and DFT finished it. No distortion of lower symmetry was looked for, except any that an order of spins or orbitals brings, so the crystal may be unstable against one.", "The values with spin–orbit coupling rest on a further run, with no atom moved. All the others leave it out.", "The hull is built from a list of measured and predicted phases of these elements, in the same method. Most of those were relaxed by a learned potential and then loosely by DFT, which in a few left the potential's cell as it was.", "In our tests the cohesive energies of 22 transition metals missed by 0.4 eV per atom on average, and a compound carries its elements' errors in proportion.", "The states at the Fermi level are averaged over about 0.1 eV.", "The formation energy is relative to bcc Ta, hcp Ru and black As (not its usual form)."], "values": {"formation_energy_eV_per_atom": -0.386, "energy_above_hull_meV_per_atom": 137, "cohesive_energy_eV_per_atom": 6.09, "band_gap_eV": 0.0, "states_at_fermi_level_per_eV_per_atom": 0.2, "unenhanced_sommerfeld_coefficient_mJ_per_K2_per_mol_of_atoms": 0.48, "density_g_per_cm3": 12.98, "volume_Å3_per_atom": 15.22, "magnetic_order": "none", "formation_energy_with_spin_orbit_eV_per_atom": -0.383, "band_gap_with_spin_orbit_eV": 0.0, "states_at_fermi_level_with_spin_orbit_per_eV_per_atom": 0.21, "dimensions_of_bonding": 3, "is_polar": false, "nearest_neighbours_Å": {"Ru–As": 2.45, "Ta–Ru": 2.85}, "neighbours": {"Ta": "6 Ru at 2.85 Å, 6 As at 2.85 Å and 2 Ta at 2.92 Å", "Ru": "3 As at 2.45 Å, 6 Ta at 2.85 Å and 2 Ru at 2.92 Å [RuAs₃ trigonal plane]", "As": "3 Ru at 2.45 Å, 6 Ta at 2.85 Å and 2 As at 2.92 Å"}, "lowest_mixture_of_other_formulas": [{"formula": "Ta3Ru5", "space_group": "Pbam", "share_of_atoms": 0.41, "formation_energy_eV_per_atom": -0.401, "structure_is_by_analogy": true}, {"formula": "TaAs", "space_group": "I4_1md", "share_of_atoms": 0.359, "formation_energy_eV_per_atom": -0.636, "structure_is_from": "the Materials Project"}, {"formula": "RuAs2", "space_group": "Pnnm", "share_of_atoms": 0.231, "formation_energy_eV_per_atom": -0.451, "structure_is_from": "the Materials Project"}], "energy_above_that_mixture_meV_per_atom": 111}, "structure": {"cell": {"a": 4.248, "c": 2.921}, "sites": [["Ta", "1a", 0, 0, 0], ["Ru", "1d", "1/3", "2/3", 0.5], ["As", "1f", "2/3", "1/3", 0.5]], "relaxed_in": "r²SCAN", "before_relaxation": {"source": "a calculated one from the Alexandria database", "space_group": "P-6m2", "cell": {"a": 4.277, "c": 2.944}, "sites": [["Ta", "1a", 0, 0, 0], ["Ru", "1d", "1/3", "2/3", 0.5], ["As", "1f", "2/3", "1/3", 0.5]]}}, "notes_on_the_results": {"notes": ["Through its 6 As, Ta shares faces with 2 Ta, edges with 6 Ta and 6 Ru, and corners with 12 Ta (Ta–As–Ta 129°) and 6 Ru. Through its 3 As, Ru shares edges with 6 Ta, and corners with 6 Ta and 6 Ru (Ru–As–Ru 120°).", "The crystal lies 137 meV per atom above another structure of this formula, one built by analogy with a form of TaRuSb, in space group F-43m. That structure has a formation energy of −0.523 eV per atom and 17.4 Å³ per atom, and is listed with 3 atoms in its primitive cell. On its own mesh of k-points, that structure's gap is 1.0 eV in r²SCAN (a full calculation, which looks between those k-points, may find it up to 1 eV narrower, or closed).", "No lower state came from starting with parallel spins.", "Its electrons could fill whole bands, but these overlap the next by at least 1.58 eV."]}, "run_times": {"relaxation_and_ground_state": ["The learned potential PET-MAD, first guess at the structure, which DFT may not use (3 atoms): 13 s on 4 vCPUs (AMD EPYC).", "r²SCAN single point, 4 runs (3 atoms): from 6 s (972 k-points, light settings) to 13 s (972 k-points, spin-polarised, light settings) on 4 vCPUs (Intel Xeon), summing to 36 s.", "r²SCAN relaxation (3 atoms, 1,053 k-points, 5 steps): 12 s on 4 vCPUs (Intel Xeon).", "r²SCAN relaxation (3 atoms, 5,888 k-points, 5 steps): 5 s on 16 vCPUs (AMD EPYC).", "r²SCAN single point with band energies (3 atoms, 1,134 k-points, bands at 368 k-points): 14 s on 4 vCPUs (Intel Xeon).", "r²SCAN single point with density of states (3 atoms, 3,920 k-points): 22 s on 4 vCPUs (Intel Xeon).", "r²SCAN+SOC single point with density of states (3 atoms, 3,920 k-points): 9 s on 16 vCPUs (AMD EPYC).", "Together these used 10 vCPU-minutes."]}}